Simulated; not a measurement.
{"formula": "LiSmSn2", "space_group": "Cmcm", "property": "Seebeck coefficient against doping and temperature", "of": {"carriers": "holes"}, "method": {"name": "Boltzmann equation at a constant relaxation time, on HSE06's bands without spin–orbit coupling, as our own script fitted them to its levels and r²SCAN's", "program": "Our DFT code and BoltzTraP2 26.3.1", "known_error": "In our tests on five undoped semimetals at 300 K, it had the wrong sign in two, and missed the measured coefficients by 8 to 79 μV/K, while it gave another, Fe₂VAl, a false gap of about 1 eV. In later tests with our DFT code on ScAs and WSi₂, whose bands overlap by over 1 eV, it had the right signs, and missed their small coefficients by up to 7 μV/K. Our only test on a doped crystal whose bands overlap by over 0.1 eV in r²SCAN was Cu₃SbSe₄, which is really a semiconductor, and there it missed measured coefficients by up to 370 μV/K. Those tests were with spin–orbit coupling."}, "notes": ["Each mass is that of one parabolic band with as many holes and the same conductivity or Seebeck coefficient. Those are of the holes alone, and count the undoped crystal's own among them.", "The values without an axis are for grains of all orientations side by side.", "While one sign of carrier conducts, the coefficient depends on how the relaxation time changes with energy, and not on its length. The second set of values has scattering in proportion to the density of states, which in doped crystals missed measurements by more, nearly always falling short, and sometimes had the wrong sign. Among undoped semimetals it had the measured sign in CoSi, NbP, NbAs, TaAs and ScAs, but on r²SCAN's bands not in Fe₂VAl.", "Doping only moves the Fermi level in the static crystal's bands, which is crude at 10²¹ per cm³. Phonon drag and polarons are left out, and whether the crystal can be so doped or so heated isn't calculated.", "The remaining notes are on the crystal's structure and ground state.", "A real form can lie above another if it is made at high pressure or temperature. DFT can also misrank two forms, as r²SCAN puts rutile above anatase, and hcp Co above bcc.", "Sm is calculated as trivalent, with its 4f electrons held in the core, so their moment and levels are left out. Its PAW file is pslibrary's, regenerated with an added f projector that was set by agreement with VASP.", "The ground state's values with spin–orbit coupling are our DFT code's without it, plus the changes that VASP finds in r²SCAN, since our DFT code can't add it with our PAW files that hold 4f electrons in the core."], "caution": "Some of these results are doubtful; see the notes after them.", "structure": {"cell": {"a": 4.482, "b": 18.989, "c": 4.469}, "sites": [["Li", "4c", 0, 0.1752, 0.25], ["Sm", "4c", 0, 0.3916, 0.25], ["Sn", "4c", 0, 0.0444, 0.25], ["Sn", "4c", 0, 0.7502, 0.25]], "relaxed_in": "r²SCAN", "starting_structure": "a calculated one from the Materials Project"}, "values": {"seebeck_coefficient_microvolt_per_K": null}, "ground_state": {"method": "r²SCAN", "program": "our DFT code", "energy_above_hull_meV_per_atom": 53, "magnetic_order_without_4f_moments": "none"}, "notes_on_the_results": {"notes": ["The interpolation misses further points by about 13 meV and puts a band edge 44 meV beyond every calculated level, which is more than our check allows. So the figures are only a guide, and aren't counted as this crystal's values.", "The bands are r²SCAN's, corrected by a fit to HSE06's own levels at 86 k-points. Near the edges the fit misses a point that is left out of it by about 19 meV, on average.", "The bands have an overlap of 0.95 eV, against an overlap of 0.85 eV in r²SCAN. A narrow gap or an overlap can change much with the method, and these results with it. The 4f electrons of Sm are held in the core. That leaves out their moments, which would scatter the carriers, and their levels, which may lie in the gap and trap them.", "Within 0.3 eV of their top, the valence bands have maxima at a point near k = (0, 0, 0.15) (2 valleys) and at a point near k = (0.13, 0.99, 0.07) (4 valleys, 0.16 eV lower). Here k is in the reciprocal axes of the conventional cell. Valleys with a barrier of under 15 meV between them count as one.", "These bands leave out spin–orbit coupling, which our DFT code can't give with the PAW files that we made to hold 4f in the core. It would change the coefficient wherever it splits or moves a band's edge. In VASP's r²SCAN, the bands have an overlap of 0.79 eV with it, and an overlap of 0.80 eV without.", "BoltzTraP2 interpolated the bands from 772 k-points that symmetry leaves distinct, and misses further points in and around the overlap by about 13 meV.", "If the real crystal has a gap, even HSE06 may leave it too narrow or closed, since the structure was relaxed without one, which can move the bonds that set it.", "The undoped crystal's own electrons and holes change the coefficient by 10 μV/K or more up to 10²¹ per cm³ at 300 K, up to 10²¹ at 600 K and up to 10²¹ at 900 K, and the second set's often at heavier doping and lower temperature too. Those values, of which some even have their sign reversed, hang on the overlap, and on giving electrons and holes the same relaxation time.", "The undoped values hang on the overlap, and the coefficient above all on the assumption that electrons and holes have the same relaxation time. At 300 and 600 K the two sets disagree even in its sign, so the bands alone don't settle it.", "No doping that was calculated gives the coefficient the carriers' own sign, so they have no power factor.", "The remaining notes are on the crystal's structure and ground state.", "Another structure of this formula, one built by analogy with a form of LiSmGe₂, in space group Pnma, lies 26 meV per atom below the crystal."]}, "run_times": {"this_property": ["Our DFT code, r²SCAN single point with band energies, 4 runs (8 atoms, 270 k-points): from 23 s (bands at 14 k-points) to 31 s (bands at 48 k-points) on 4 vCPUs (Intel Xeon), summing to 1.8 min.", "Our DFT code, r²SCAN single point with band energies, 3 runs (8 atoms, 270 k-points): from 12 s (bands at 262 k-points) to 16 s (bands at 264 k-points) on 16 vCPUs (Intel Xeon), summing to 42 s.", "Gaussian-process model of a hybrid's correction to the bands, 4 runs: 2 s each on 4 vCPUs (AMD EPYC), summing to 8 s.", "Our DFT code, HSE06 single point with band energies, 3 runs (8 atoms, 60 k-points, light settings): from 3.0 min (bands at 20 k-points) to 6.1 min (bands at 28 k-points) on 16 vCPUs (Intel Xeon), summing to 13 min.", "BoltzTraP2, band interpolation and Boltzmann transport (8 atoms, 10 bands, 772 irreducible k-points): 29 s on 4 vCPUs (AMD EPYC).", "BoltzTraP2, band interpolation and search for valleys (8 atoms, 10 bands, 772 irreducible k-points): 24 s on 4 vCPUs (AMD EPYC).", "Together these used 4.0 vCPU-hours."]}}